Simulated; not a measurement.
{"formula": "RbH3", "space_group": "R3m", "property": "relaxed structure and formation energy", "method": {"name": "r²SCAN", "program": "dft", "known_error": "On compounds other than oxides and halides in our tests, it missed measured formation enthalpies by 0.06 eV per atom and volumes by 1.6% on average. Its competing phases and elements may have used any of our builds. Put on one zero, their energies agreed within 0.13 meV per atom in nine of ten, but about one magnetic run in fifty ended in another state."}, "notes": ["A learned potential took the relaxation's first steps, and DFT finished it. No distortion of lower symmetry was looked for, except any that an order of spins or orbitals brings, so the crystal may be unstable against one.", "The hull is built from a list of measured and predicted phases of these elements, in the same method. Most of those were relaxed by a learned potential and then loosely by DFT, which in a few left the potential's cell as it was.", "The formation energy leaves out zero-point energy, which matters with so much hydrogen.", "A label such as H1 counts that element's sites, in the structure's order.", "The formation energy is relative to bcc Rb and H₂ molecules.", "The gap in r²SCAN is typically 20 to 30% too narrow, by our tests."], "structure": {"cell": {"a": 4.733, "c": 11.521}, "sites": [["Rb", "3a", 0, 0, 0], ["H", "3a", 0, 0, 0.2501], ["H", "3a", 0, 0, 0.4266], ["H", "3a", 0, 0, 0.4925]], "relaxed_in": "r²SCAN", "before_relaxation": {"source": "a calculated one from the Alexandria database", "space_group": "Cm", "cell": {"a": 8.029, "b": 4.871, "c": 4.749, "beta": 125.2}, "sites": [["Rb", "2a", 0, 0, 0], ["H", "2a", 0.2576, 0, 0.755], ["H", "2a", 0.4308, 0, 0.5733], ["H", "2a", 0.488, 0, 0.4877]]}}, "values": {"formation_energy_eV_per_atom": -0.076, "energy_above_hull_meV_per_atom": 53, "cohesive_energy_eV_per_atom": 2.01, "band_gap_eV": 3.71, "gap_is_direct": false, "least_direct_gap_eV": 3.85, "density_g_per_cm3": 1.97, "volume_Å3_per_atom": 18.62, "magnetic_order": "none", "dimensions_of_bonding": 3, "is_polar": true, "nearest_neighbours_Å": {"H–H": 0.76, "Rb–H": 2.88}, "neighbours": {"Rb": "13 H (7 at 2.88 to 2.94 and 6 at 3.29 to 3.39 Å)", "H1": "1 H at 2.03 Å and 4 Rb (1 at 2.88 and 3 at 2.90 Å)", "H2": "1 H at 0.76 Å and 3 Rb at 2.94 Å", "H3": "1 H at 0.76 Å and 6 Rb (3 at 3.29 and 3 at 3.39 Å)"}, "lowest_mixture_of_other_formulas": [{"formula": "RbH", "space_group": "Fm-3m", "share_of_atoms": 0.5, "formation_energy_eV_per_atom": -0.257, "structure_is_from": "the Materials Project"}, {"formula": "H2", "share_of_atoms": 0.5}], "energy_above_that_mixture_meV_per_atom": 53}, "notes_on_the_results": {"notes": ["The crystal's relaxation began in space group Cm with 4 atoms in the primitive cell, and ended within 0.03 Å of the higher symmetry of space group R3m.", "Another structure of this formula, one from Alexandria in space group Cm, is level with the crystal, and has nearly the same volume.", "No moments survive from a start with parallel spins.", "The band gap is indirect, from Γ to a point near k = (0.04, 0.43, 0.06). The least direct gap lies at a point near k = (0.04, 0.4, 0.09). Here k is in the reciprocal axes of the conventional cell."]}, "run_times": {"relaxation_and_ground_state": ["The learned potential PET-MAD, first guess at the structure, which DFT may not use (4 atoms): 8 s on 4 vCPUs (Intel Xeon).", "r²SCAN single point (4 atoms, 5×5×5 k-mesh, spin-polarised): 10 s on 4 vCPUs (Intel Xeon).", "r²SCAN relaxation, 2 runs (4 atoms): 14 s (8×8×8 k-mesh, 2 steps) and 20 s (5×5×5 k-mesh, 13 steps) on 4 vCPUs (Intel Xeon).", "r²SCAN single point with band energies, 3 runs (4 atoms, 5×5×5 k-mesh): from 6 s (bands at 30 k-points) to 8 s (bands at 240 k-points) on 4 vCPUs (Intel Xeon), summing to 21 s.", "Together these used 4.9 vCPU-minutes."]}}